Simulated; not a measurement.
{"formula": "NbAlB4", "space_group": "Immm", "property": "relaxed structure and formation energy", "method": {"name": "r²SCAN", "program": "dft", "known_error": "On alloys and other crystals with few anions or none in our tests, it missed measured formation enthalpies by 0.05 eV per atom and volumes by 1.5% on average. Its competing phases and elements may have used any of our builds. Put on one zero, their energies agreed within 0.13 meV per atom in nine of ten, but about one magnetic run in fifty ended in another state."}, "notes": ["A learned potential took the relaxation's first steps, and DFT finished it. No distortion of lower symmetry was looked for, except any that an order of spins or orbitals brings, so the crystal may be unstable against one.", "The hull is built from a list of measured and predicted phases of these elements, in the same method. Most of those were relaxed by a learned potential and then loosely by DFT, which in a few left the potential's cell as it was.", "In our tests the cohesive energies of 22 transition metals missed by 0.4 eV per atom on average, and a compound carries its elements' errors in proportion.", "The states at the Fermi level are averaged over about 0.1 eV.", "The formation energy is relative to bcc Nb, fcc Al and α-rhombohedral B."], "caution": "Some of these results are doubtful; see the notes after them.", "structure": {"cell": {"a": 2.999, "b": 5.189, "c": 6.879}, "sites": [["Nb", "2a", 0, 0, 0], ["Al", "2c", 0.5, 0.5, 0], ["B", "8l", 0, 0.3352, 0.2452]], "relaxed_in": "r²SCAN", "before_relaxation": {"source": "a calculated one from the Alexandria database", "space_group": "Immm", "cell": {"a": 3.013, "b": 5.207, "c": 6.917}, "sites": [["Nb", "2a", 0, 0, 0], ["Al", "2c", 0.5, 0.5, 0], ["B", "8l", 0, 0.3354, 0.2451]]}}, "values": {"formation_energy_eV_per_atom": -0.399, "energy_above_hull_meV_per_atom": 33, "cohesive_energy_eV_per_atom": 6.2, "band_gap_eV": 0.0, "states_at_fermi_level_per_eV_per_atom": 0.17, "unenhanced_sommerfeld_coefficient_mJ_per_K2_per_mol_of_atoms": 0.41, "density_g_per_cm3": 5.06, "volume_Å3_per_atom": 8.92, "magnetic_order": "none", "dimensions_of_bonding": 3, "is_polar": false, "nearest_neighbours_Å": {"B–B": 1.71, "Al–B": 2.41, "Nb–B": 2.42}, "neighbours": {"Nb": "12 B (4 at 2.42 and 8 at 2.46 Å), 4 Al at 3.00 Å and 2 Nb at 3.00 Å", "Al": "12 B (8 at 2.41 and 4 at 2.47 Å), 4 Nb at 3.00 Å and 2 Al at 3.00 Å", "B": "3 B (1 at 1.71 and 2 at 1.74 Å), 3 Al (2 at 2.41 and 1 at 2.47 Å) and 3 Nb (1 at 2.42 and 2 at 2.46 Å)"}, "lowest_mixture_of_other_formulas": [{"formula": "Nb5B12", "space_group": "R-3m", "share_of_atoms": 0.567, "formation_energy_eV_per_atom": -0.719, "structure_is_from": "our own calculations"}, {"formula": "Al23B50", "space_group": "P-1", "share_of_atoms": 0.389, "formation_energy_eV_per_atom": -0.065, "structure_is_from": "the Materials Project"}, {"formula": "Al", "share_of_atoms": 0.044}], "energy_above_that_mixture_meV_per_atom": 33}, "notes_on_the_results": {"notes": ["Another structure of this formula, one from OQMD in space group P6/mmm, lies 11 meV per atom below the crystal. That structure has a formation energy of −0.410 eV per atom and 8.9 Å³ per atom, and is listed with 6 atoms in its primitive cell. On its own mesh of k-points, that structure's gap is zero in r²SCAN.", "No moments survive from a start with parallel spins.", "Its electrons could fill whole bands, but these overlap the next by at least 1.17 eV."]}, "run_times": {"relaxation_and_ground_state": ["The learned potential PET-MAD, first guess at the structure, which DFT may not use (6 atoms): 9 s on 4 vCPUs (Intel Xeon).", "r²SCAN single point, 4 runs (6 atoms): from 5 s (192 k-points, spin-polarised) to 8 s (576 k-points, spin-polarised, light settings) on 4 vCPUs (AMD EPYC), summing to 26 s.", "r²SCAN relaxation (6 atoms, 720 k-points, 7 steps): 11 s on 4 vCPUs (AMD EPYC).", "r²SCAN relaxation (6 atoms, 1,728 k-points, 5 steps): 7 s on 16 vCPUs (AMD EPYC).", "r²SCAN single point with band energies (6 atoms, 864 k-points, bands at 645 k-points): 5 s on 16 vCPUs (AMD EPYC).", "Together these used 6.3 vCPU-minutes."]}}